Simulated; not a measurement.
{"formula": "Tl2Mg(CO3)2", "space_group": "R-3", "property": "band gap", "method": {"name": "HSE06, without phonons or spin–orbit coupling, but for the values that name the coupling", "program": "dft", "known_error": "In our tests on 150 semiconductors to which it gave 1 to 4 eV, HSE06 missed the measured gap by 0.3 eV on average, and was up to about 1 eV too narrow in ionic ones."}, "notes": ["HSE06's band edges were sought on its k-mesh, at points where the ground state's bands lie at or near their edges, and where its own levels pointed to a narrower gap. So a place that symmetry doesn't fix is usually taken from those bands, and is only rough.", "The change that spin–orbit coupling makes to the gap is from HSE06 made self-consistent with it.", "In our tests on 16 gaps under 4 eV, HSE06 with the coupling was 0.2 eV narrower than measured on average, and it can be 1 eV narrower in an ionic crystal.", "Coordinates of k are in the reciprocal axes of the conventional cell."], "values": {"band_gap_eV": 3.59, "gap_type": "indirect", "valence_top_at": "zone-boundary point k = (0, 0, 1.5)", "conduction_bottom_at": "near k = (0.34, 0.33, 0.09)", "least_direct_gap_eV": 4.52, "least_direct_gap_at": "near k = (0.63, −0.36, 0.37)", "band_gap_with_spin_orbit_eV": 3.46, "least_direct_gap_with_spin_orbit_eV": 4.4}, "structure": {"cell": {"a": 4.961, "c": 22.109}, "sites": [["Tl", "6c", 0, 0, 0.2152], ["Mg", "3a", 0, 0, 0], ["C", "6c", 0, 0, 0.3865], ["O", "18f", 0.047, 0.4488, 0.2789]], "relaxed_in": "r²SCAN+rVV10", "starting_structure": "a calculated one, made by putting other elements into a structure from the Materials Project or the Crystallography Open Database and relaxing it with the learned potential PET-OMat"}, "ground_state": {"method": "r²SCAN+rVV10", "program": "dft", "energy_above_hull_meV_per_atom": 4, "band_gap_eV": 2.87, "band_gap_with_spin_orbit_eV": 2.75, "magnetic_order": "none"}, "run_times": {"this_property": ["HSE06 single point with band energies, 2 runs (11 atoms): 10 s (64 k-points, bands at 3 k-points) and 14 s (25 k-points, bands at 4 k-points) on 16 vCPUs (AMD EPYC).", "HSE06+SOC single point with band energies (11 atoms, 25 k-points, bands at 4 k-points): 45 s on 16 vCPUs (AMD EPYC).", "Together these used 18 vCPU-minutes."]}}